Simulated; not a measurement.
{"formula": "BaTi2O5", "space_group": "C2", "property": "piezoelectric response", "method": {"name": "r²SCAN, from the Berry phases and stresses of strained cells, the Born charges and the vibrations at Γ, at 0 K", "program": "dft", "known_error": "In our tests of r²SCAN on three crystals like wurtzite, d₃₃ was 2 to 20% from the measured one, and a soft crystal's coefficients, or those whose electrons' and atoms' parts largely cancel, can be much further off."}, "notes": ["The coefficients are the independent ones of one domain, in Voigt's notation, with x along a and y in the plane of a and b. e is for a held strain, and d for a free crystal.", "The remaining notes are on the crystal's structure and ground state.", "The gap in r²SCAN is typically 20 to 30% too narrow, by our tests."], "structure": {"cell": {"a": 16.902, "b": 3.926, "c": 9.475, "beta": 102.98}, "sites": [["Ba", "2a", 0, 0, 0], ["Ba", "4c", 0.1317, 0.9979, 0.4836], ["Ti", "4c", 0.0387, 0.4714, 0.7095], ["Ti", "4c", 0.1665, 0.5054, 0.1955], ["Ti", "4c", 0.2064, 0.5098, 0.8729], ["O", "2b", 0, 0.51, 0.5], ["O", "4c", 0.035, 0.0162, 0.7093], ["O", "4c", 0.0577, 0.5111, 0.2111], ["O", "4c", 0.1084, 0.5051, 0.9263], ["O", "4c", 0.1525, 0.5059, 0.6858], ["O", "4c", 0.1753, 0.0065, 0.1627], ["O", "4c", 0.2109, 0.5032, 0.3776], ["O", "4c", 0.2352, 0.0073, 0.8991]], "relaxed_in": "r²SCAN", "starting_structure": "a measured one from the Crystallography Open Database"}, "values": {"largest_longitudinal_e_C_per_m2": 1.65, "largest_longitudinal_d_pC_per_N": 9.9, "largest_shear_d_pC_per_N": 10.4, "size_of_hydrostatic_d_pC_per_N": 3.9, "largest_longitudinal_g_mV_m_per_N": 37.7, "largest_thickness_coupling_k2_percent": 4.6, "largest_shear_thickness_coupling_k2_percent": 2.3, "largest_clamped_film_e31f_C_per_m2": 0.66, "largest_harvesting_figure_GPa": 1.7, "e_C_per_m2": {"e14": -0.14, "e16": -0.09, "e21": -0.15, "e22": -1.65, "e23": -0.16, "e25": -0.02, "e34": -0.55, "e36": 0.1}, "d_pC_per_N": {"d14": -1.7, "d16": -1.4, "d21": 1.8, "d22": -9.9, "d23": 4.2, "d25": -1.9, "d34": -5.8, "d36": 0.1}, "elastic_constants_GPa": {"C11": 252, "C12": 98.7, "C13": 94.3, "C22": 229, "C23": 98.9, "C33": 154, "C44": 94.3, "C55": 76.6, "C66": 86.8, "C15": 13.3, "C25": -11.4, "C35": -1.3, "C46": -15.6}}, "ground_state": {"method": "r²SCAN", "program": "dft", "energy_above_hull_meV_per_atom": 5, "magnetic_order": "none"}, "notes_on_the_results": {"notes": ["The longitudinal e is largest in size along b, at −1.65 C/m². Of that, +0.12 comes from the electrons with the atoms held, and −1.77 from the atoms' shifts.", "A plate's most nearly longitudinal thickness vibration has a coupling k² of up to 4.6%, with the plate's normal along b. Along it, the static permittivity with the cell held is 27.9, and the stiffness against stretching is 229 GPa. A shear thickness vibration's k² is up to 2.3%, with the normal along (x, y, z) = (−0.53, 0.83, 0.20).", "In a film that its substrate holds in the plane, the transverse coefficient e₃₁,f, which is the charge on its faces for a stretch in the plane, is up to 0.66 C/m² in size, with the film's normal along b. The harvesting figure e₃₁,f²/ε is up to 1.7 GPa, with the normal along b, where the film's relative permittivity is 29.2.", "In size, the largest longitudinal d is 9.9 pC/N, along b. The largest voltage coefficient g of a plate with electrodes on its faces, which is d over the free crystal's permittivity, both along its normal, is 37.7 mV m/N, along b. The largest shear coefficient of any cut is 10.4 pC/N in size, with the field along (x, y, z) = (−0.27, 0.77, 0.58), and the shear in a plane that contains the field. The hydrostatic coefficient, which is the polarisation that an equal pressure on all sides gives, is 3.9 pC/N in size. For a field along the polar axis, in whichever sense gives the larger result, the least of the three principal strain coefficients is −4.5 pC/N."]}, "run_times": {"this_property": ["r²SCAN DFPT Γ-point phonons, permittivity and Born charges with their ground state (24 atoms, 36 k-points, 128-point k-mesh for the field's response in a reduced basis): 60 min on 16 vCPUs (Intel Xeon).", "r²SCAN single point with Berry-phase polarisation, 9 runs (24 atoms, 147 k-points): 44 s to 3.1 min each on 16 vCPUs (AMD EPYC), summing to 14 min.", "Together these used 20 vCPU-hours."]}}